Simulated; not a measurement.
{"formula": "La4RuRh2", "space_group": "C2/m", "property": "optical response and colour of a metal", "method": {"name": "r²SCAN", "program": "dft", "known_error": "In our tests on 21 metals, its reflectance near 633 nm missed the measured one by 4 percentage points in the median, but by 19 to 28 in copper, TiN and AuAl₂, and in an earlier test by 38 in VN."}, "notes": ["The spectrum is that of independent particles, without local fields or spin–orbit coupling. The free electrons' damping isn't calculated, but taken as 0.1 eV. The transitions between bands are smeared by 0.1 eV, and their lifetimes, which would smooth peaks and dips, are left out.", "A reflectance is a flat surface's at normal incidence, and the colour is that of its mirror reflection in daylight. They and ε are means over polarisations. The film is free-standing and has that mean ε, and the sunlight is AM1.5G. The sphere is far smaller than the wavelength, and a value for a range is a mean over photon energy.", "r²SCAN misplaces the f levels of La, so the transitions from or to them are unreliable.", "The lowest plasmon is taken as the first energy at which ε₁ rises through zero with an ε₂ under 2, or under 5 if that zero is sharp. The strongest peak of energy loss can lie far higher. Over 8 eV ε₁ often grazes zero, so the plasmon can be many eV wide, and another zero could have counted. Its energy hasn't been tested against measurement."], "structure": {"cell": {"a": 11.754, "b": 4.321, "c": 8.951, "beta": 127.8}, "sites": [["La", "4i", 0.0803, 0, 0.3781], ["La", "4i", 0.3122, 0, 0.9098], ["Ru", "2a", 0, 0, 0], ["Rh", "4i", 0.3389, 0, 0.3544]], "relaxed_in": "r²SCAN", "starting_structure": "a calculated one from the Alexandria database"}, "values": {"unscreened_plasma_energy_of_free_electrons_eV": 2.7, "least_unscreened_plasma_energy_over_polarisations_eV": 2.2, "polarisation_of_plasmon_and_onset": "in the direction in which the crystal conducts best", "lowest_plasmon_eV": 11.37, "interband_onset_eV": null, "reflectance_percent": {"450 nm": 55, "550 nm": 52, "633 nm": 53, "650 nm": 53}, "permittivity_at_633_nm": {"ε1": 5.4, "ε2": 22}, "interband_ε2": {"0.5 eV": 43, "0.75 eV": 28, "1 eV": 30, "1.25 eV": 30, "1.5 eV": 27, "2 eV": 22, "3 eV": 18, "5 eV": 8.3}, "colour_CIELAB": {"L*": 78, "a*": 1, "b*": -2, "C*": 2}, "sunlight_absorbed_by_an_opaque_piece_percent": 45, "daylight_through_a_10_nm_film_percent": 20, "width_of_hyperbolic_range_eV": 0.0, "absorption_of_a_small_sphere_in_water_um2_per_um3": {"400 to 700 nm": 11, "700 to 1350 nm": 4.3}, "mean_interband_ε2_from_800_to_2500_nm": 30}, "ground_state": {"method": "r²SCAN", "program": "dft", "energy_above_hull_meV_per_atom": 38, "magnetic_order": "none"}, "notes_on_the_results": {"notes": ["The free electrons' plasma energy is 2.70 eV (3.3 along b, 2.5 nearly perpendicular to the ab plane and 2.2 at 7° from a). The plasmon is given for light polarised in the direction in which the crystal conducts best. That polarisation's ε₁ first rises through zero at 0.97 eV, but with an ε₂ of 25 that is too damped to count as a plasmon. The lowest zero that is sharp, or has little loss, is the plasmon at 11.37 eV.", "For light polarised in the direction in which the crystal conducts best, the ε₂ of the transitions between bands is already over 1 at 0.3 eV, the lowest energy that is looked at, so no onset is given. A clear window, in which it stays under 1 just above the plasmon, is looked for only where the plasmon lies under 5 eV.", "At 633 nm, by axis, ε is −2.4 + 22i at 51° from a, 7.9 + 25i along b and 11 + 20i at 13° from c. Depending on the polarisation, the reflectance runs from 49 to 57%, a contrast of 8 points.", "The absorption of a small sphere of it in water has no strong, clear peak between 0.5 and 5 eV, but rises to 63 μm² per μm³ by 5 eV. The sphere's plasmon needs ε₁ near −3.5 and a small ε₂.", "From 2.49 eV to 3.43 eV, ε₁ is negative for one polarisation and positive for another, and that is the widest of several such stretches. But to count as hyperbolic it has to be larger in size than ε₂ in both, and no such range is 0.05 eV wide. Within that stretch it comes nearest at 2.68 eV, where ε is −3.2 + 20i at 50° from a and 3.5 + 22i at 12° from c."]}, "run_times": {"this_property": ["r²SCAN single point with independent-particle optics (7 atoms, 375 k-points, 113 empty bands): 67 min on 4 vCPUs (AMD EPYC)."]}}